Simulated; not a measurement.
{"formula": "AgVO3", "space_group": "R-3", "property": "relaxed structure and formation energy", "method": {"name": "r²SCAN", "program": "dft", "known_error": "On oxides and halides in our tests, it missed measured formation enthalpies by 0.07 eV per atom and volumes by 1% on average. Its competing phases and elements may have used any of our builds. Put on one zero, their energies agreed within 0.13 meV per atom in nine of ten, but about one magnetic run in fifty ended in another state."}, "notes": ["A learned potential took the relaxation's first steps, and DFT finished it. No distortion of lower symmetry was looked for, except any that an order of spins or orbitals brings, so the crystal may be unstable against one.", "The hull is built from a list of measured and predicted phases of these elements, in the same method. Most of those were relaxed by a learned potential and then loosely by DFT, which in a few left the potential's cell as it was.", "In our tests the cohesive energies of 22 transition metals missed by 0.4 eV per atom on average, and a compound carries its elements' errors in proportion.", "The formation energy is relative to fcc Ag, bcc V and O₂ molecules.", "r²SCAN puts Cu's and Ag's filled d levels too high, so such a compound's gap is typically 0.8 to 1.5 eV too narrow, and can close."], "structure": {"cell": {"a": 5.025, "c": 16.282}, "sites": [["Ag", "6c", 0, 0, 0.1456], ["V", "6c", 0, 0, 0.3526], ["O", "18f", 0.003, 0.3889, 0.9342]], "relaxed_in": "r²SCAN", "before_relaxation": {"source": "a calculated one from the Open Quantum Materials Database", "space_group": "R-3", "cell": {"a": 5.115, "c": 15.307}, "sites": [["Ag", "6c", 0, 0, 0.1401], ["V", "6c", 0, 0, 0.3498], ["O", "18f", 0.0047, 0.3926, 0.9308]]}}, "values": {"formation_energy_eV_per_atom": -1.83, "energy_above_hull_meV_per_atom": 24, "cohesive_energy_eV_per_atom": 5.04, "band_gap_eV": 1.66, "gap_is_direct": false, "least_direct_gap_eV": 1.73, "density_g_per_cm3": 5.79, "volume_Å3_per_atom": 11.87, "magnetic_order": "none", "dimensions_of_bonding": 3, "is_polar": false, "nearest_neighbours_Å": {"V–O": 1.74, "Ag–O": 2.34}, "neighbours": {"Ag": "6 O (3 at 2.34 and 3 at 2.52 Å) and 3 Ag at 2.98 Å", "V": "6 O (3 at 1.74 and 3 at 2.07 Å) [VO₆ octahedron, uneven bonds, angles 78 to 103°]", "O": "2 V at 1.74 and 2.07 Å (102° apart) and 2 Ag at 2.34 and 2.52 Å"}, "shortest_distances_of_other_pairs_Å": {"V–V": 2.97, "Ag–V": 3.37}, "lowest_mixture_of_other_formulas": [{"formula": "AgV3O8", "space_group": "P2_1/m", "share_of_atoms": 0.6, "formation_energy_eV_per_atom": -2.23, "structure_is_from": "the Materials Project"}, {"formula": "Ag3VO4", "space_group": "C2/c", "share_of_atoms": 0.4, "formation_energy_eV_per_atom": -1.264, "structure_is_from": "the Materials Project"}], "energy_above_that_mixture_meV_per_atom": 13}, "measured": ["Measured on AgVO3 (orthorhombic): density 5200 kg/m³, or 5.2 g/cm³.", "Measured on AgVO3 (orthorhombic): density 5200 kg/m³.", "Measured on VAgO3 (C2/c): volume 14.08 Å³/atom (diffraction)."], "notes_on_the_results": {"notes": ["Through its 6 O, Ag shares a face with 1 V, edges with 3 Ag, and corners with 9 V. Through its 6 O, V shares a face with 1 Ag, edges with 3 V, and corners with 9 Ag.", "The crystal lies 24 meV per atom above another structure of this formula, one from the Materials Project in space group Cm. That structure has a formation energy of −1.854 eV per atom and 12.5 Å³ per atom, and is listed with 20 atoms in its primitive cell. On its own mesh of k-points, that structure's gap is 1.8 eV in r²SCAN. The Materials Project or the COD lists a sample in that space group.", "No moments survive from a start with parallel spins.", "The band gap is indirect, from Γ to a point near k = (0.07, 0.27, 0.43). The least direct gap lies at Γ. Here k is in the reciprocal axes of the conventional cell."]}, "run_times": {"relaxation_and_ground_state": ["The learned potential PET-OMat, first guess at the structure, which DFT may not use (10 atoms): 11 s on 4 vCPUs (AMD EPYC).", "r²SCAN single point, 2 runs (10 atoms): 8 s (81 k-points, spin-polarised) and 12 s (400 k-points) on 4 vCPUs (Intel Xeon).", "r²SCAN relaxation (10 atoms, 81 k-points, 7 steps): 11 s on 4 vCPUs (Intel Xeon).", "r²SCAN single point with band energies, 3 runs (10 atoms, 81 k-points): from 6 s (bands at 15 k-points) to 13 s (bands at 91 k-points) on 4 vCPUs (Intel Xeon), summing to 27 s.", "Together these used 4.6 vCPU-minutes."]}}